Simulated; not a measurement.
{"formula": "CeYO2Te", "space_group": "I4mm", "property": "magnetic ordering temperature, exchange couplings and magnons", "method": {"name": "r²SCAN linear response, with a classical Monte Carlo", "program": "The DFT code and UppASD 6.0.2", "known_error": "Our tests had too few crystals with such spins to give its error."}, "notes": ["These values belong to the calculated collinear order, which may well not be the real one, and another order would have others.", "The spins are turned slightly, with all the electrons free to relax, and the energy is mapped on E = −Σ J e·e over pairs of unit vectors, so a positive J favours parallel spins.", "The response is on a k-mesh of 196 points, with 112 empty bands and a smearing of 0.05 eV.", "The Curie–Weiss temperature is much rougher than an ordering temperature, and can have the wrong sign where couplings compete.", "With the same couplings, quantum spins S would have mean-field and Curie–Weiss temperatures (S + 1)/S times as large as these classical ones.", "The remaining notes are on the crystal's structure and ground state.", "r²SCAN leaves the 4f electron of trivalent Ce at the Fermi level, which can make an insulator a metal. A partly filled 4f shell has several states in r²SCAN, and a calculation can end in one that is up to 0.1 eV per atom above the lowest.", "Beside the open 4f shell of trivalent Ce, Eu or Yb, the gap in r²SCAN usually opens at the 4f levels, and was 4 to 8 times too narrow in our tests on five oxides.", "r²SCAN can choose the wrong magnetic order, or give one to a crystal that really has none."], "caution": "Some of these results are doubtful; see the notes after them.", "values": {"curie_temperature_K": null}, "structure": {"cell": {"a": 3.999, "c": 12.736}, "sites": [["Ce", "2a", 0, 0, 0], ["Y", "2a", 0, 0, 0.3217], ["O", "4b", 0, 0.5, 0.4039], ["Te", "2a", 0, 0, 0.6622]], "relaxed_in": "r²SCAN", "starting_structure": "a calculated one from the Alexandria database"}, "ground_state": {"method": "r²SCAN", "program": "dft", "energy_above_hull_meV_per_atom": 13, "magnetic_order": "ferromagnetic", "kind_of_order_is_decided_in_this_method": false}, "notes_on_the_results": {"notes": ["Because of the f moments of Ce, none of the figures below is given as a value.", "In this calculation it is an insulator. Its spins are Ce 1.00 μB, with what they induce around them. Spin–orbit coupling is left out, and the functional describes the f moments of Ce badly, so what follows may be far from the truth.", "The chief couplings in meV, each with the first atom's number of such neighbours: Ce–Ce +1.05 (2 at 4.00 Å), +0.40 (2 at 4.00 Å), +0.17 (4 at 5.65 Å), −0.02 (4 at 6.97 Å), +0.02 (4 at 6.97 Å).", "All of one atom's couplings add up to: Ce +3.69 meV. The model fades them out between 7 and 14 Å, and each sum is of the faded ones, though the chief couplings are given whole. Pairs that the crystal's symmetry relates have different couplings in this order, which no Heisenberg model on a rigid lattice would give. The couplings are therefore averaged for all but the magnons, and then add up to: Ce +3.69 meV.", "In the model this order is stable against every small turn, so no spiral, canting or other order lies lower.", "In a classical Monte Carlo (UppASD) it orders at 8.9 K, against 14 K in mean field. The Curie–Weiss temperature is +14 K for these classical spins.", "Magnons, by UppASD's linear spin-wave theory without anisotropy: their band is 12 meV wide, and the stiffness D of ħω = Dq² is 17 meV Å², the geometric mean of three principal values that run from 3.6 to 48. That is an exchange stiffness A of 0.06 pJ/m.", "In our tests this response put near neighbours' couplings up to about 4 meV too far in favour of the order that it started from. With couplings as weak as these, that can decide whether the order is stable, and raise its temperature and its magnons' energies and speeds.", "The remaining notes are on the crystal's structure and ground state.", "The magnetic order is undecided, since an order that lay near or below parallel spins in rougher runs has no final run on this structure.", "A distortion to a lower symmetry strains the crystal by up to 0.2% and shifts atoms by up to 0.03 Å, which is averaged out in the structure that is given."]}, "run_times": {"this_property": ["r²SCAN single point (10 atoms, 80 k-points, spin-polarised, light settings): 1.8 min on 4 vCPUs (Intel Xeon).", "r²SCAN single point with exchange couplings (10 atoms, 196 k-points, spin-polarised): 6.7 min on 16 vCPUs (Intel Xeon).", "UppASD, classical Heisenberg Monte Carlo temperature scan with the model's ground state and spin waves (2 spins and 118 couplings per cell, supercells of some thousands of spins): 16 s on 16 vCPUs (Intel Xeon).", "Together these used 2.0 vCPU-hours."]}}